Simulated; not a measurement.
{"formula": "Sr2RhAu3In4", "space_group": "P-4m2", "property": "optical response and colour of a metal", "method": {"name": "r²SCAN", "program": "dft", "known_error": "In our tests on 21 metals, its reflectance near 633 nm missed the measured one by 4 percentage points in the median, but by 19 to 28 in copper, TiN and AuAl₂, and in an earlier test by 38 in VN."}, "notes": ["The spectrum is that of independent particles, without local fields or spin–orbit coupling. The free electrons' damping isn't calculated, but taken as 0.1 eV. The transitions between bands are smeared by 0.1 eV, and their lifetimes, which would smooth peaks and dips, are left out.", "A reflectance is a flat surface's at normal incidence, and the colour is that of its mirror reflection in daylight. They and ε are means over polarisations. The film is free-standing and has that mean ε, and the sunlight is AM1.5G. The sphere is far smaller than the wavelength, and a value for a range is a mean over photon energy.", "r²SCAN puts the filled d bands of Au too high, so any transitions from them begin too low, in a true metal by some tenths of an eV.", "The lowest plasmon is taken as the first energy at which ε₁ rises through zero with an ε₂ under 2, or under 5 if that zero is sharp. The strongest peak of energy loss can lie far higher. Over 8 eV ε₁ often grazes zero, so the plasmon can be many eV wide, and another zero could have counted. Its energy hasn't been tested against measurement."], "values": {"unscreened_plasma_energy_of_free_electrons_eV": 4.53, "least_unscreened_plasma_energy_over_polarisations_eV": 2.6, "polarisation_of_plasmon_and_onset": "across c", "lowest_plasmon_eV": 10.37, "interband_onset_eV": null, "reflectance_percent": {"450 nm": 56, "550 nm": 62, "633 nm": 67, "650 nm": 68}, "permittivity_at_633_nm": {"ε1": -11, "ε2": 14}, "interband_ε2": {"0.5 eV": 67, "0.75 eV": 52, "1 eV": 40, "1.25 eV": 24, "1.5 eV": 20, "2 eV": 13, "3 eV": 6.6, "5 eV": 4.8}, "plasmonic_quality_−ε1/ε2_at_633_nm": 0.8, "colour_CIELAB": {"L*": 83, "a*": 1, "b*": 6, "C*": 6}, "sunlight_absorbed_by_an_opaque_piece_percent": 33, "daylight_through_a_10_nm_film_percent": 33, "width_of_hyperbolic_range_eV": 0.0, "absorption_of_a_small_sphere_in_water_um2_per_um3": {"400 to 700 nm": 27, "700 to 1350 nm": 4.8}, "mean_interband_ε2_from_800_to_2500_nm": 39}, "structure": {"cell": {"a": 4.581, "c": 11.539}, "sites": [["Sr", "2g", 0, 0.5, 0.2421], ["Rh", "1a", 0, 0, 0], ["Au", "1b", 0.5, 0.5, 0], ["Au", "2g", 0, 0.5, 0.6425], ["In", "1c", 0.5, 0.5, 0.5], ["In", "1d", 0, 0, 0.5], ["In", "2g", 0, 0.5, 0.8782]], "relaxed_in": "r²SCAN", "starting_structure": "a calculated one from the Alexandria database"}, "ground_state": {"method": "r²SCAN", "program": "dft", "energy_above_hull_meV_per_atom": 68, "magnetic_order": "none"}, "notes_on_the_results": {"notes": ["The free electrons' plasma energy is 4.53 eV (5.2 across c and 2.6 along c). The plasmon is given for light polarised across c, where the crystal conducts best. With the transitions between bands, the lowest plasmon lies at 10.37 eV, where that polarisation's ε₁ rises through zero and ε₂, with the free electrons' part, is 1.3.", "For light polarised across c, the ε₂ of the transitions between bands is already over 1 at 0.3 eV, the lowest energy that is looked at, so no onset is given. A clear window, in which it stays under 1 just above the plasmon, is looked for only where the plasmon lies under 5 eV.", "At 633 nm, depending on the polarisation, it reflects 69% across c and 64% along c, a contrast of 5 points.", "The absorption of a small sphere of it in water has no strong, clear peak between 0.5 and 5 eV, but rises to 83 μm² per μm³ by 5 eV. The sphere's plasmon needs ε₁ near −3.5 and a small ε₂.", "From 3.61 eV to 4.32 eV, ε₁ is negative for one polarisation and positive for another, and that is the widest of several such stretches. But to count as hyperbolic it has to be larger in size than ε₂ in both, and no such range is 0.05 eV wide. Within that stretch it comes nearest at 4.00 eV, where ε is −2.5 + 5.4i across c and 1.8 + 7.0i along c."]}, "run_times": {"this_property": ["r²SCAN single point with independent-particle optics (10 atoms, 256 k-points, 128-point k-mesh for the optics, 160 bands, k·p interpolation between the k-points): 2.8 min on 4 vCPUs (Intel Xeon)."]}}